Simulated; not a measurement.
{"formula": "CrZn2Al", "space_group": "P4/mmm", "property": "altermagnetism and spin splitting", "method": {"name": "r²SCAN", "program": "dft", "known_error": "Its classing of a given order agreed with a second analysis for all 137 antiferromagnets in our tests, so it is as sure as the calculated order and structure."}, "notes": ["In the calculated order, spins are opposed in all of the Cr–Cr pairs at 3.76 Å and in none at 3.88 Å. The real crystal's pattern can be another.", "The remaining notes are on the crystal's structure and ground state.", "r²SCAN puts the magnetic metals Cr, Fe and Co too low in energy beside many of their compounds, so one that has been made can seem unstable, most of all where that element is among its competing phases.", "r²SCAN can give a metal moments that are too large, or that the real one lacks, and can choose the wrong order."], "values": {"is_altermagnet": false, "largest_spin_moment_within_a_sphere_μB": 3.04}, "structure": {"cell": {"a": 3.881, "c": 3.761}, "sites": [["Cr", "1a", 0, 0, 0], ["Zn", "2e", 0, 0.5, 0.5], ["Al", "1c", 0.5, 0.5, 0]], "relaxed_in": "r²SCAN", "starting_structure": "a calculated one from the Alexandria database"}, "ground_state": {"method": "r²SCAN", "program": "dft", "energy_above_hull_meV_per_atom": 41, "magnetic_order": "antiferromagnetic"}, "notes_on_the_results": {"notes": ["It isn't an altermagnet, since a translation takes one spin's atoms to the other's, which makes the two spins' bands the same at every k-point. None of the orders that were searched is one."]}}